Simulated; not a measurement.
{"title": "The residual resistivity of amorphous Ti60Si15N25", "composition, at.%": {"Ti": 60.0, "Si": 15.0, "N": 25.0}, "series": ["The residual resistivity of amorphous Ti–Si–N with Ti:Si about 4:1", "The residual resistivity of amorphous Ti–Si–N with about 25 at.% N"], "method": "The Kubo–Greenwood formula, summed by our own script on the levels and velocities of plane-wave PAW DFT in VASP 6.6.1, in r²SCAN, PBEsol and LDA, all on structures that PBEsol relaxed at 520 eV on 2×2×2 k-points. Each method has one self-consistent run on each cell, on 8 other inequivalent k-points, at 400 eV, with a Gaussian smearing of 0.1 eV and the PBE PAW datasets N, Si and Ti_pv. The runs have no spin, and no moments were tried. A periodic cell conducts perfectly by itself, so each one's conductivity, as a mean over directions, was summed with an added scattering rate η of 0.1 to 0.5 eV (a Lorentzian's half width), and fitted to 1/(ρ + aη) + cη. The result is the cells' mean ρ, and the extrapolation is our own. The atoms are at rest, so it leaves out phonons, as well as grain boundaries, surfaces, spin–orbit coupling and localisation beyond the cell.", "structures found by": "Three glasses of 140 atoms in a cube were quenched on the learned potential PET-MAD-XS, which has no spin, with every mass set to 40 u. Each random packing was held at 4200 K for 4 ps, cooled to 1260 K at a fixed volume, in 20 ps, and then further at zero pressure. The learned potential PET-MAD relaxed its atoms, and PBEsol then relaxed those and its volume. That is a far faster quench than any real one, and a deposited film may be less dense, differently ordered, partly crystalline or of several phases.", "our tests": "We haven't tested the size of the glass's cell, or the speed of its quench.", "lab check": "This method missed its lab check on glasses. r²SCAN (or PBEsol, for one with moments) was off by a factor of 1.5 on average, where our limit for passing is 1.35, against the measured resistivities of 14 amorphous alloys of transition metals with Si, Al or N. It was too low for 12 of them, and sevenfold too low for the richest in Si. It also put two of Ti with Si in the wrong order, among three pairs that differ only in composition. All were of two elements, only one had N, and none had Cu, Ru, Rh, Ir, B, C, O or two transition metals.", "doubts": ["Some of these results are doubtful; see the notes after them."], "results": {"r²SCAN": {"the residual resistivity, in µΩ·cm": 224, "the same from each cell alone, µΩ·cm": [216, 230, 228], "the same from η of 0.2 to 0.6 eV, µΩ·cm": 223, "states at the Fermi level, per eV and atom": 0.59}, "PBEsol": {"the residual resistivity, in µΩ·cm": 213, "the same from each cell alone, µΩ·cm": [206, 216, 215], "the same from η of 0.2 to 0.6 eV, µΩ·cm": 211, "states at the Fermi level, per eV and atom": 0.66}, "LDA": {"the residual resistivity, in µΩ·cm": 211, "the same from each cell alone, µΩ·cm": [205, 214, 212], "the same from η of 0.2 to 0.6 eV, µΩ·cm": 209, "states at the Fermi level, per eV and atom": 0.67}}, "the methods' range, as % of their mean": 6, "each element's rough share of the states at the Fermi level within the atoms' spheres, in r²SCAN, %": {"Ti": 95, "Si": 2, "N": 3}, "the relaxed cells, in PBEsol": {"density, g/cm³": 4.64, "shortest and typical distance from an atom of the first element to the nearest of the second, Å": {"Si–Si": [2.37, 2.66], "Si–N": [2.47, 3.23], "Si–Ti": [2.39, 2.52], "N–N": [2.43, 2.74], "N–Ti": [1.92, 1.99], "Ti–Ti": [2.44, 2.71]}}, "the first cell": {"vectors, Å": [[12.194, 0.0, 0.0], [0.0, 12.194, 0.0], [0.0, 0.0, 12.194]], "atoms, Å": [["N", 0.27, 10.27, 4.41], ["N", 2.84, 10.52, 3.19], ["N", 5.28, 6.44, 1.2], ["N", 9.78, 9.32, 8.91], ["N", 2.11, 0.99, 0.41], ["N", 5.09, 5.34, 9.54], ["N", 2.93, 0.51, 6.39], ["N", 1.13, 1.29, 8.01], ["N", 0.13, 10.05, 7.54], ["N", 7.91, 0.74, 11.8], ["N", 10.09, 3.01, 3.68], ["N", 11.64, 2.59, 0.37], ["N", 7.03, 6.89, 4.46], ["N", 7.45, 9.19, 6.66], ["N", 9.86, 0.4, 2.79], ["N", 8.42, 1.8, 5.36], ["N", 2.7, 6.25, 10.76], ["N", 7.8, 3.58, 11.68], ["N", 11.21, 11.12, 0.66], ["N", 8.07, 4.74, 5.69], ["N", 6.65, 11.23, 9.79], ["N", 2.67, 10.21, 6.23], ["N", 5.02, 7.68, 10.67], ["N", 2.19, 8.65, 1.04], ["N", 4.52, 10.14, 11.52], ["N", 10.04, 7.65, 6.35], ["N", 1.52, 3.81, 10.36], ["N", 2.3, 8.41, 9.36], ["N", 7.32, 3.47, 2.32], ["N", 9.03, 6.32, 9.06], ["N", 2.52, 11.36, 9.25], ["N", 0.17, 6.73, 7.78], ["N", 0.25, 7.68, 4.5], ["N", 5.13, 10.06, 7.97], ["N", 6.86, 6.6, 7.6], ["Si", 9.05, 10.98, 5.99], ["Si", 9.59, 3.01, 9.0], ["Si", 3.32, 3.57, 7.08], ["Si", 6.69, 0.22, 2.29], ["Si", 10.24, 0.77, 9.84], ["Si", 1.51, 5.21, 2.34], ["Si", 9.14, 8.27, 3.01], ["Si", 3.12, 1.57, 3.42], ["Si", 0.69, 1.4, 3.66], ["Si", 4.83, 4.23, 4.94], ["Si", 4.93, 1.56, 10.83], ["Si", 4.36, 3.48, 0.37], ["Si", 7.7, 6.96, 11.97], ["Si", 3.52, 7.26, 6.53], ["Si", 7.1, 2.94, 8.36], ["Si", 11.39, 5.85, 11.14], ["Si", 12.07, 3.92, 6.37], ["Si", 11.8, 8.33, 11.15], ["Si", 5.98, 1.0, 7.39], ["Si", 5.31, 8.94, 2.95], ["Si", 8.35, 9.46, 12.0], ["Ti", 4.25, 5.08, 2.45], ["Ti", 6.66, 6.66, 9.66], ["Ti", 9.65, 3.57, 5.57], ["Ti", 5.31, 5.32, 7.49], ["Ti", 0.66, 0.45, 9.73], ["Ti", 2.05, 6.77, 4.37], ["Ti", 5.07, 6.8, 4.6], ["Ti", 2.86, 11.62, 11.34], ["Ti", 11.9, 3.89, 3.83], ["Ti", 3.68, 10.03, 1.31], ["Ti", 1.72, 5.61, 7.15], ["Ti", 2.45, 2.23, 11.11], ["Ti", 10.78, 10.59, 10.92], ["Ti", 12.19, 0.66, 0.06], ["Ti", 9.46, 7.82, 10.31], ["Ti", 8.7, 1.08, 7.3], ["Ti", 11.4, 6.74, 3.04], ["Ti", 3.84, 7.04, 9.13], ["Ti", 3.52, 7.38, 1.95], ["Ti", 2.0, 11.97, 2.0], ["Ti", 5.48, 2.65, 2.98], ["Ti", 4.55, 5.95, 11.6], ["Ti", 11.35, 1.67, 7.6], ["Ti", 6.87, 7.05, 2.4], ["Ti", 5.64, 8.38, 0.25], ["Ti", 7.04, 4.86, 3.92], ["Ti", 10.91, 1.97, 2.1], ["Ti", 11.63, 6.4, 5.88], ["Ti", 4.61, 11.57, 3.48], ["Ti", 0.86, 10.09, 0.33], ["Ti", 9.04, 10.99, 3.54], ["Ti", 1.64, 2.69, 1.54], ["Ti", 11.57, 11.25, 5.82], ["Ti", 2.05, 11.53, 4.76], ["Ti", 9.38, 2.3, 11.84], ["Ti", 1.15, 3.23, 8.51], ["Ti", 10.91, 5.29, 8.48], ["Ti", 6.95, 3.03, 5.87], ["Ti", 2.37, 3.9, 4.52], ["Ti", 9.83, 6.74, 0.9], ["Ti", 4.71, 11.55, 9.34], ["Ti", 7.32, 9.91, 1.99], ["Ti", 1.98, 4.86, 11.98], ["Ti", 1.08, 6.82, 9.64], ["Ti", 4.42, 11.33, 6.45], ["Ti", 3.26, 4.48, 9.5], ["Ti", 9.26, 4.39, 2.47], ["Ti", 10.76, 8.87, 4.8], ["Ti", 8.92, 6.5, 5.05], ["Ti", 6.98, 10.83, 7.64], ["Ti", 10.27, 1.12, 4.73], ["Ti", 8.19, 5.08, 7.68], ["Ti", 7.28, 0.95, 9.91], ["Ti", 4.18, 0.99, 1.09], ["Ti", 0.78, 7.23, 0.82], ["Ti", 3.25, 1.28, 8.37], ["Ti", 3.56, 9.21, 4.67], ["Ti", 10.64, 11.05, 8.22], ["Ti", 6.19, 3.91, 10.47], ["Ti", 1.06, 9.01, 5.93], ["Ti", 7.02, 0.25, 5.05], ["Ti", 7.24, 8.96, 4.73], ["Ti", 4.31, 1.72, 5.6], ["Ti", 8.32, 1.96, 3.21], ["Ti", 1.26, 9.15, 3.01], ["Ti", 5.75, 9.35, 9.83], ["Ti", 11.26, 8.38, 7.88], ["Ti", 6.72, 4.81, 0.91], ["Ti", 3.27, 9.44, 8.0], ["Ti", 11.53, 4.5, 1.05], ["Ti", 3.08, 8.53, 11.25], ["Ti", 11.79, 3.27, 10.68], ["Ti", 1.53, 11.56, 7.42], ["Ti", 1.03, 9.91, 9.58], ["Ti", 9.18, 11.97, 0.89], ["Ti", 5.77, 8.24, 7.19], ["Ti", 11.63, 11.36, 2.76], ["Ti", 8.49, 10.55, 9.79], ["Ti", 10.67, 9.22, 1.28], ["Ti", 8.53, 7.89, 7.66], ["Ti", 8.94, 4.96, 10.76], ["Ti", 6.85, 2.11, 0.54], ["Ti", 6.28, 11.43, 11.91], ["Ti", 1.47, 1.85, 6.06]]}, "notes_on_the_results": {"doubts": ["Its Si atoms have on average 0.0 N within 2.2 Å. So fast a quench keeps much of the melt's chemical order, and a real film may have more such bonds, and another resistivity."]}, "run_times": ["melting and quenching, on the learned potential PET-MAD-XS, 3 runs (140 atoms): 1,316 to 1,321 s each on 4 vCPUs (AMD EPYC).", "relaxations with the learned potential PET-MAD, and not DFT, 3 runs (140 atoms): 32 to 54 s each on 4 vCPUs (AMD EPYC).", "PBEsol relaxation, in VASP, 5 runs (140 atoms): 1,655 to 4,835 s each on 32 vCPUs (AMD EPYC, Intel Xeon).", "r²SCAN single point with optical matrix elements, in VASP, 3 runs (140 atoms): 1,438 to 1,726 s each on 32 vCPUs (AMD EPYC, Intel Xeon).", "PBEsol single point with optical matrix elements, in VASP, 3 runs (140 atoms): 1,218 to 1,663 s each on 32 vCPUs (AMD EPYC, Intel Xeon).", "LDA single point with optical matrix elements, in VASP, 3 runs (140 atoms): 720 to 1,141 s each on 32 vCPUs (AMD EPYC, Intel Xeon)."]}